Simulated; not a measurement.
{"formula": "Li3Al2CrO6", "space_group": "C2/m", "property": "refractive index and optical absorption", "method": {"name": "r²SCAN+U by independent particles, moved to HSE06's gap, without excitons, local fields, phonons or spin–orbit coupling", "program": "dft", "known_error": "We have no test on magnets, and in our tests on 54 other crystals with direct gaps over 1.2 eV, it missed the refractive index measured below the gap by 3% on average."}, "notes": ["In a magnet one shift for all transitions is crude, and those within an ion's own shell, which colour many such crystals, are missing.", "The onsets share the error of HSE06's gap. In our tests on 44 magnetic insulators of 3d metals, HSE06 missed the measured gap, mostly an edge of absorption, by 0.7 eV on average, and was usually too wide.", "The remaining notes are on the crystal's structure and ground state.", "In our tests on oxides, the gap in r²SCAN with a U missed measured ones by 0.5 eV on average, and was about as often too wide as too narrow.", "r²SCAN+U can choose the wrong magnetic order, or give one to a crystal that really has none."], "structure": {"cell": {"a": 4.916, "b": 8.518, "c": 5.014, "beta": 109.07}, "sites": [["Li", "2a", 0, 0, 0], ["Li", "4g", 0, 0.3327, 0], ["Al", "4h", 0, 0.1667, 0.5], ["Cr", "2d", 0, 0.5, 0.5], ["O", "4i", 0.2282, 0, 0.719], ["O", "8j", 0.2451, 0.3277, 0.718]], "relaxed_in": "r²SCAN+U (U = 1 eV on Cr)", "starting_structure": "a calculated one from the Materials Project"}, "values": {"refractive_index_at_long_wavelengths": 1.78, "electronic_permittivity": 3.17, "refractive_index_at_589_nm": 1.8, "refractive_index_at_589_nm_by_polarisation": {"perpendicular to the ab plane": 1.75, "along a": 1.82, "along b": 1.82}, "birefringence_at_long_wavelengths": 0.069, "birefringence_at_589_nm": 0.074, "abbe_number": 58, "onset_of_direct_absorption_at_1_per_μm_eV": 5.95, "onset_above_band_gap_eV": 0.25, "onset_of_direct_absorption_at_10_per_μm_eV": 7.05, "direct_absorption_at_589_nm_per_μm": 0, "efficiency_of_an_ideal_solar_cell_0.5_μm_thick_by_direct_absorption_percent": 0.0}, "ground_state": {"method": "r²SCAN+U", "program": "dft", "energy_above_hull_meV_per_atom": 6, "magnetic_order": "antiferromagnetic"}, "notes_on_the_results": {"notes": ["Every transition is moved up by 1.59 eV, which makes the least direct gap 5.80 eV, as in HSE06. The band gap in HSE06 is 5.71 eV, and without phonons nothing is absorbed between the two.", "The transition across r²SCAN+U's least direct gap is forbidden or nearly so: its Kane energy 2|p|²/m is under 0.01 eV. The first transition at that point whose mean Kane energy is 1 eV or more lies 1.77 eV higher.", "Some polarisation reaches 1 per μm at 5.94 eV, and at 6.02 eV all of them do, a spread of 0.08 eV. The first polarisation lies at 10° from a and the last at 31° from c, 88° apart.", "Up to 13 eV, the mean ε₂, smoothed by 0.1 eV, has peaks of 0.29 at 6.4 eV, 3.0 at 7.6 eV and 3.6 at 8.8 eV."]}, "run_times": {"this_property": ["HSE06 single point with band energies (24 atoms, 36 k-points, bands at 6 k-points, spin-polarised): 21 s on 16 vCPUs (AMD EPYC).", "r²SCAN+U single point with independent-particle optics (24 atoms, 256 k-points, 128 bands, k·p interpolation between the k-points, spin-polarised): 72 s on 16 vCPUs (Intel Xeon).", "r²SCAN+U single point with independent-particle optics (24 atoms, 256 k-points, 1 k-point for the optics, 45 empty bands, spin-polarised): 27 s on 16 vCPUs (Intel Xeon).", "Together these used 32 vCPU-minutes."]}}